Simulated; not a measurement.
{"formula": "Sr2Ir3InSn4", "space_group": "P-4m2", "property": "relaxed structure and formation energy", "method": {"name": "r²SCAN", "program": "our DFT code", "known_error": "On alloys and other crystals with few anions or none in our tests, it missed measured formation enthalpies by 0.05 eV per atom and volumes by 1.5% on average. Its competing phases and elements may have used any of our builds. Put on one zero, their energies agreed within 0.13 meV per atom in nine of ten, but about one magnetic run in fifty ended in another state."}, "notes": ["A learned potential took the relaxation's first steps, and DFT finished it. No distortion of lower symmetry was looked for, except any that an order of spins or orbitals brings, so the crystal may be unstable against one.", "The values with spin–orbit coupling rest on a further run, with no atom moved. All the others leave it out. In our tests on six compounds, our DFT code and VASP differed by 0.01 eV per atom on average in the coupling's effect on the formation energy.", "The hull is built from a list of measured and predicted phases of these elements, in the same method. Most of those were relaxed by a learned potential and then loosely by DFT, which in a few left the potential's cell as it was.", "In our tests the cohesive energies of 22 transition metals missed by 0.4 eV per atom on average, and a compound carries its elements' errors in proportion.", "The states at the Fermi level are averaged over about 0.1 eV.", "A label such as Ir1 counts that element's sites, in the structure's order.", "The formation energy is relative to fcc Sr (ferromagnetic in r²SCAN, unlike the real metal; the moments lower that metal by about 8 meV per Sr atom), fcc Ir, tetragonal In and grey Sn.", "Our list of phases has no other structure of this formula, so none was compared.", "r²SCAN puts grey tin, the reference for Sn, about 0.1 eV per atom too far below white tin, the metal (against the real difference in Mehl et al., arXiv:2010.07168). So a metal's formation energy can be about 0.1 eV too high for each Sn atom, as our fit to measured intermetallics also finds, with a wide scatter. That changes its energy above the hull only where elemental Sn is a competing phase."], "values": {"formation_energy_eV_per_atom": -0.447, "energy_above_hull_meV_per_atom": 95, "cohesive_energy_eV_per_atom": 4.49, "band_gap_eV": 0.0, "states_at_fermi_level_per_eV_per_atom": 0.6, "unenhanced_sommerfeld_coefficient_mJ_per_K2_per_mol_of_atoms": 1.41, "density_g_per_cm3": 9.5, "volume_Å3_per_atom": 23.44, "magnetic_order": "none", "formation_energy_with_spin_orbit_eV_per_atom": -0.434, "band_gap_with_spin_orbit_eV": 0.0, "states_at_fermi_level_with_spin_orbit_per_eV_per_atom": 0.59, "dimensions_of_bonding": 3, "is_polar": false, "nearest_neighbours_Å": {"Ir–Sn": 2.62, "In–Sn": 2.82, "Sr–Sn": 3.45}, "neighbours": {"Sr": "8 Sn (4 at 3.45 and 4 at 3.57 Å), 6 Ir (4 at 3.48 and 2 at 3.71 Å) and 2 In at 3.71 Å", "Ir1": "4 Sn at 2.82 Å, 4 In at 3.21 Å and 4 Sr at 3.71 Å", "Ir2": "5 Sn (1 at 2.62 and 4 at 2.67 Å) and 4 Sr at 3.48 Å", "In": "4 Sn at 2.82 Å, 4 Ir at 3.21 Å and 4 Sr at 3.71 Å", "Sn1 and Sn2": "4 Ir at 2.67 Å, 4 Sn at 3.21 Å and 4 Sr at 3.57 Å [distorted cuboctahedron]", "Sn3": "3 Ir (1 at 2.62 and 2 at 2.82 Å), 2 In at 2.82 Å and 4 Sr at 3.45 Å"}, "lowest_mixture_of_other_formulas": [{"formula": "Sr2Ir2InSn3", "space_group": "Cm", "share_of_atoms": 0.533, "formation_energy_eV_per_atom": -0.592, "structure_is_from": "OQMD"}, {"formula": "SrIr4Sn6", "space_group": "I-42m", "share_of_atoms": 0.229, "formation_energy_eV_per_atom": -0.45, "structure_is_from": "OQMD"}, {"formula": "SrIr2Sn2", "space_group": "P4/nmm", "share_of_atoms": 0.188, "formation_energy_eV_per_atom": -0.524, "structure_is_from": "OQMD"}, {"formula": "SrIrIn4", "space_group": "Pmma", "share_of_atoms": 0.05, "formation_energy_eV_per_atom": -0.48, "structure_is_from": "the Materials Project"}], "energy_above_that_mixture_meV_per_atom": 95}, "structure": {"cell": {"a": 4.542, "c": 11.366}, "sites": [["Sr", "2g", 0, 0.5, 0.258], ["Ir", "1a", 0, 0, 0], ["Ir", "2g", 0, 0.5, 0.6229], ["In", "1b", 0.5, 0.5, 0], ["Sn", "1c", 0.5, 0.5, 0.5], ["Sn", "1d", 0, 0, 0.5], ["Sn", "2g", 0, 0.5, 0.8536]], "relaxed_in": "r²SCAN", "before_relaxation": {"source": "a calculated one from the Alexandria database", "space_group": "P-4m2", "cell": {"a": 4.579, "c": 11.433}, "sites": [["Sr", "2g", 0, 0.5, 0.2582], ["Ir", "1a", 0, 0, 0], ["Ir", "2g", 0, 0.5, 0.6231], ["In", "1b", 0.5, 0.5, 0], ["Sn", "1c", 0.5, 0.5, 0.5], ["Sn", "1d", 0, 0, 0.5], ["Sn", "2g", 0, 0.5, 0.8536]]}}, "notes_on_the_results": {"notes": ["No lower state came from starting with parallel or opposed spins."]}, "run_times": {"relaxation_and_ground_state": ["The learned potential PET-MAD, first guess at the structure, which DFT may not use (10 atoms): 16 s on 4 vCPUs (AMD EPYC).", "Our DFT code, r²SCAN single point, 8 runs: from 19 s (10 atoms, 128 k-points, light settings) to 79 s (20 atoms, 64 k-points, spin-polarised, light settings) on 4 vCPUs (Intel Xeon), summing to 6.0 min.", "Our DFT code, r²SCAN single point (20 atoms, 64 k-points, spin-polarised, light settings): 31 s on 16 vCPUs (Intel Xeon).", "Our DFT code, r²SCAN relaxation (10 atoms, 192 k-points, 5 steps): 13 s on 16 vCPUs (AMD EPYC).", "Our DFT code, r²SCAN single point with band energies (10 atoms, 196 k-points, bands at 93 k-points): 12 s on 16 vCPUs (AMD EPYC).", "Our DFT code, r²SCAN single point with density of states (10 atoms, 147 k-points, 1,176-point k-mesh for the density of states): 10 s on 16 vCPUs (AMD EPYC).", "Our DFT code, r²SCAN+SOC single point with density of states (10 atoms, 147 k-points, 1,176-point k-mesh for the density of states): 61 s on 16 vCPUs (AMD EPYC).", "Together these used 59 vCPU-minutes."]}}